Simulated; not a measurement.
{"formula": "Sr2CoWO6", "space_group": "P-1", "property": "vacancy", "of": {"defect": "O vacancy", "site": ["O", "2i", 0.2888, 0.5213, 0.2874], "charge": 0}, "method": {"name": "r²SCAN+U (U = 2.3 eV on Co and 3 eV on W) supercell, relaxed in a fixed cell", "program": "dft", "known_error": ""}, "notes": ["It is in an antiferromagnetic supercell of 80 atoms that repeats every 11.2 Å.", "With a U, the energy of elemental O has a shift that is fitted to measured formation enthalpies.", "In the compound the chemical potential of O is at most its element's, and wherever it is lower, the vacancy costs less by as much.", "Only the neutral defect was calculated, though in a crystal with a gap a charged one may cost less.", "An element's sites are numbered in the order in which the structure lists them.", "The values leave out spin–orbit coupling.", "The remaining notes are on the crystal's structure and ground state.", "The crystal's structure is within 0.1 Å of space group C2/m.", "In our tests on oxides, the gap in r²SCAN with a U missed measured ones by 0.5 eV on average, and was about as often too wide as too narrow.", "r²SCAN+U can choose the wrong magnetic order, or give one to a crystal that really has none.", "With a U, an order of the d orbitals can distort a crystal far more than it really does."], "caution": "The crystal's structure or ground state is in some doubt; see the notes after the results.", "values": {"formation_energy_with_its_atom_put_in_its_element_eV": 5.84, "element_as": "O₂'s fitted energy", "change_of_net_moment_muB": 0.0}, "structure": {"cell": {"a": 5.595, "b": 5.601, "c": 5.607, "alpha": 119.5, "beta": 90.37, "gamma": 119.93}, "sites": [["Sr", "2i", 0.2517, 0.4986, 0.7463], ["Co", "1a", 0, 0, 0], ["W", "1f", 0.5, 0, 0.5], ["O", "2i", 0.2243, 0.9924, 0.7031], ["O", "2i", 0.2674, 0.9499, 0.2039], ["O", "2i", 0.2888, 0.5213, 0.2874]], "relaxed_in": "r²SCAN+U (U = 2.3 eV on Co and 3 eV on W)", "starting_structure": "a calculated one from the Materials Project"}, "ground_state": {"method": "r²SCAN+U", "program": "dft", "energy_above_hull_meV_per_atom": 0, "magnetic_order": "antiferromagnetic"}, "notes_on_the_results": {"notes": ["Of the sites that DFT relaxed, the cheapest is O3.", "Relaxing moves the nearest atoms: 1 W by under 0.01 Å; 1 Co by 0.06 Å inwards.", "The crystal's gap in r²SCAN+U is 2.53 eV, and the vacancy leaves 2.0 electrons in it, about 1.4 eV above the valence band.", "Taken as a simple anion's, the vacancy frees two electrons. A U can hold them on single atoms, so relaxations were started with them on chosen atoms, and with none chosen. In the lowest, they go partly to 1 W at 1.9 Å from the empty site. The moment within that atom's sphere is 0.3 μB, against 0.0 in the crystal. Of the three starts, one ended in that state. The start on 1 W at 1.9 Å ended with them partly on 1 W at 1.9 Å, 0.09 eV higher, and with a net moment of 2.0 μB in the cell against the lowest's 0.0. The start on 1 W at 1.9 Å and 1 W at 4.5 Å ended with them on 1 W at 1.9 Å and 1 W at 4.5 Å, 0.38 eV higher, and with a net moment of 2.0 μB in the cell against the lowest's 0.0. Other placements may be lower.", "The vacancy is set against the supercell relaxed without it, which lies 0.04 eV under the undistorted crystal. A learned potential (PET-OMat) gave DFT its first guesses, and found no other low minimum by pushing the atoms around this vacancy. Also relaxed: O1, 0.07 eV higher (its largest move is O's 0.25 Å and its highest filled level lies about 1.4 eV above the valence band); O2, 0.18 eV higher (its largest move is O's 0.25 Å and its highest filled level lies about 1.8 eV above the valence band).", "The remaining notes are on the crystal's structure and ground state.", "The crystal's relaxation began in space group I4/m with 10 atoms in the primitive cell, and didn't keep that symmetry."]}, "run_times": {"this_property": ["The learned potential PET-OMat, relaxations of a supercell with a vacancy (79 atoms, 3 defect positions): 3.8 min on 16 vCPUs (AMD EPYC).", "r²SCAN+U single point, 8 runs (spin-polarised): from 9 s (20 atoms, 32 k-points) to 3.6 min (79 atoms, 3×3×3 k-mesh) on 16 vCPUs (AMD EPYC), summing to 16 min.", "r²SCAN+U relaxation in a fixed cell, 10 runs (8 k-points, spin-polarised): from 2.5 min (80 atoms, 5 steps) to 9.3 min (79 atoms, 23 steps) on 16 vCPUs, summing to 56 min.", "Together these used 20 vCPU-hours.", "Its runs, timed or not, include those on the perfect crystal, but not any shared ones behind its element's energy."]}}